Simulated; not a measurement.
{"formula": "NaBa4Sb3O12", "space_group": "Im-3m", "property": "the electronic and static permittivities, Born charges and optical vibrations at Γ", "method": {"name": "the dielectric response, starting from the crystal as relaxed in r²SCAN", "program": "our DFT code", "run_in": "r²SCAN", "as_run": ["Our DFT code calculated the response to a field and the vibrations at Γ by perturbation theory in r²SCAN, for the relaxed crystal."], "by_quantity": ["birefringence: r²SCAN, of the electrons alone, at long wavelengths; in size", "refractive index: r²SCAN, of the electrons alone, at long wavelengths"], "in_general": "Perturbation theory gives the electronic permittivity and, except in most magnets, the Born charges. Where it can't take the ground state's functional, another stands in. Harmonic vibrations give the ions' part. Against measurements, r²SCAN's electronic permittivity was typically 5% off (HSE06's 2%), at worst 31% high or 66% low, and the top frequency 3%. Across 120 crystals, r²SCAN's static permittivity was typically 4% off below 20, and 21% above. Our DFT code gives the electrons' response and force constants. A repeat uses VASP. Our own scripts take slopes where runs give only forces or Berry phases, impose symmetry and sum rules, find the modes, and apply Gonze and Lee's formulas."}, "notes": ["Our DFT code calculated the response to a field and the vibrations at Γ by perturbation theory in r²SCAN, for the relaxed crystal."], "values": {"electronic_permittivity": 3.98, "static_permittivity": 23.1, "refractive_index": 1.996, "birefringence": 0, "lowest_optical_vibration_at_Γ_in_cm⁻¹": 63, "highest_vibration_at_Γ_without_the_longitudinal_shift_in_cm⁻¹": 752, "highest_vibration_at_Γ_with_the_longitudinal_shift_in_cm⁻¹": 775}, "structure": {"cell": {"a": 8.3}, "sites": [["Na", "2a", 0, 0, 0], ["Ba", "8c", 0.25, 0.25, 0.25], ["Sb", "6b", 0, 0.5, 0.5], ["O", "12d", 0.25, 0, 0.5], ["O", "12e", 0.2724, 0, 0]], "relaxed_in": "r²SCAN", "starting_structure": "a measured one from the Crystallography Open Database"}, "notes_on_the_results": {"notes": ["Electronic permittivity ε∞, with the ions held: 3.98. Well below the gap and above the vibrations, the mean gives a refractive index of 1.996.", "Born charges in e, as means over directions: Na +1.22, Ba +2.74 (principal values +2.33, +2.95 and +2.95), Sb +4.85 (principal values +3.38, +5.59 and +5.59), O1 −2.45 (principal values −3.91, −1.72 and −1.72), O2 −2.01.", "Static permittivity, with the ions free and the cell held: 23.1. Of the 19.1 that the ions add to the mean, 8.01 comes from the vibration at 212 cm⁻¹ (kinetic energy 77% O and 22% Sb), 4.11 from that at 130 cm⁻¹ (56% Ba, 28% Sb and 15% O) and 2.36 from that at 94 cm⁻¹ (87% Ba). The polar vibrations' mean frequency, weighted by what each adds and taken over inverse squares, is 155 cm⁻¹.", "Optical vibrations at Γ, without the longitudinal shift, run from 63 to 752 cm⁻¹, and number 57. The lowest one's kinetic energy is 100% Ba, and the highest one's 84% O and 16% Sb. With the field that a long polar wave brings, the highest frequency in any direction is 775 cm⁻¹."]}, "run_times": {"this_calculation": ["Our DFT code, r²SCAN DFPT Γ-point phonons, permittivity and Born charges with their ground state (20 atoms, 4×4×4 k-mesh, 4×4×4 k-mesh for the field's response in a reduced basis): 7.9 min on 16 vCPUs (Intel Xeon)."]}}